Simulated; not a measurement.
{"molecule": "ZnH(NEtMe)", "what": "The cross section and rate for the ionisation of (ethylmethylamido)hydridozinc by electrons, with its polarisability, in the gas", "formula": "C3H9NZn", "ligands": {"NEtMe": "ethylmethylamido"}, "about": "Each species is calculated as one molecule in vacuum, in its lowest form found. Molecules are chosen to fill series, and some have never been made.", "series": ["The ions of MH(NEtMe), in the gas", "The ions of Zn(NEtMe)X, in the gas", "The ions of ZnHX, in the gas", "The ions of ZnH₂₋ₙ(NEtMe)ₙ, in the gas"], "method": {"structure": "The lowest form found of the neutral, a singlet, from starts that the learned potential OrbMol-v2 proposed. It was relaxed in ωB97X-D3(BJ), in PySCF.", "cross_section": "The binary-encounter-Bethe (BEB) model of Kim and Rudd (Phys. Rev. A 50, 3954), a formula with no fitted constant, on the binding and kinetic energies of Hartree–Fock orbitals from PySCF 2.15.1. Those are in def2-TZVP. The level with the largest share (100%) of the orbital that ωB97X-D3(BJ)'s ion lacks is moved to ωB97M-V's vertical ionisation energy, as is any that lies above that, and the others keep Hartree–Fock's energies, which are often too deep. The rates depend strongly on those levels, so they're rougher than the peak. It's the total over all the ions that a collision gives, but leaves out excitation followed by autoionisation. Orbitals of like energies are listed together. Atoms beyond Ne have that basis uncontracted, and SBKJC core potentials, after Huo and Kim (Chem. Phys. Lett. 319, 576). Ionisation from those cores is left out.", "on_G₀W₀'s_levels": "The same sum, on ωB97X-D3(BJ)'s orbitals in that basis, with their binding energies from PySCF's G₀W₀ (density-fitted, by analytic continuation), and with no level moved. Each estimates a band of the photoelectron spectrum, without spin–orbit coupling, though beyond about 20 eV a real band often breaks up into satellites. Levels that DFT puts deeper than 40 eV only keep DFT's energies, and are marked so. A level's make-up is Löwdin's, in the free atoms' orbitals.", "dipole_and_polarisability": "ωB97M-V without its VV10 term, in PySCF, with all electrons in x2c-TZVPPall and diffuse functions. The polarisability is the electronic part alone, from the dipole in small static fields."}, "checks_against_measurements": ["On 13 measured peak cross sections of main-group molecules (etchants, CO2 and halides of Si, Ga, Ge and Sn), BEB on Hartree–Fock's levels is off by a mean of 1.54 Å² (20.6%), and it misses the limits that were set beforehand (20% in values, 50% in their differences, and 85% of those with the right sign). Its mean signed error is -9.8%, and its largest is 3.71 Å². Its differences between related molecules are 38% off, and 10 of the 11 that are clearly not zero have the right sign. On those 13, BEB on G₀W₀'s levels is off by 22.7%, and misses the limits too. On 7 more (alcohols, oxides of nitrogen and C2H2), which are too few to judge, the two are off by 12.5% and 20.6%, or 16.1% and 19.5% with a rough value for SiMe4.", "The rates, and the cross sections away from the peak, aren't checked.", "On 240 measured photoelectron bands up to 20 eV, of 50 small closed-shell molecules with no metal (matched in order), G₀W₀ is off by a mean of 0.24 eV (1.6%) and at most 1.0 eV, which passes the limit of 3% that was set beforehand. On 58 measured first bands of closed shells, many with heavy atoms, G₀W₀ is off by a mean of 0.15 eV (1.3%) and at most 0.5 eV, which passes the limit of 3% that was set beforehand. Radicals' aren't checked.", "On 16 measured polarisabilities (of hydrides, halides, three metallocenes and OsO4), ωB97M-V is off by a mean of 0.31 Å³ (3.6%), which passes the limit of 6% that was set beforehand, as do its trends. It had no case like this one, so this counts as unchecked."], "vertical_ionisation_energy_eV": {"ωB97M-V": 7.65, "PBE0-D3(BJ)": 7.51, "r²SCAN-D4": 7.47, "B2GP-PLYP-D3(BJ)": 7.66, "CCSD(T)": 7.74}, "Hartree–Fock_orbitals_[binding_eV,kinetic_eV,electrons]": [[8.7, 43.1, 2, "moved to the ionisation energy"], [11.3, 27.9, 2], [12.5, 39.6, 2], [13.2, 38.2, 2], [13.3, 28.7, 2], [14.2, 32.1, 2], [15.2, 27.0, 2], [16.1, 36.8, 2], [16.5, 35.4, 2], [17.0, 26.7, 2], [20.6, 168.6, 2], [21.5, 299.4, 8], [22.3, 132.9, 2], [23.9, 46.1, 2], [27.3, 37.5, 2], [31.8, 46.7, 2], [106.0, 151.2, 6], [158.3, 79.2, 2], [305.7, 436.0, 6], [422.0, 601.9, 2]], "BEB_cross_section_Å²": {"8 eV": 0.0697, "10 eV": 0.49, "12 eV": 0.941, "15 eV": 2.16, "20 eV": 4.96, "30 eV": 9.15, "50 eV": 12.8, "70 eV": 13.6, "100 eV": 13.4, "200 eV": 11.0, "500 eV": 6.75, "1000 eV": 4.21}, "its_peak": {"eV": 78, "Å²": 13.7}, "BEB_rate_coefficient_for_Maxwellian_electrons_m³_per_s": {"kT = 2 eV": {"value": 5.9e-16, "with_the_methods'_highest_and_lowest_ionisation_energies": [5.6e-16, 6.5e-16]}, "kT = 3 eV": {"value": 3.5e-15, "with_the_methods'_highest_and_lowest_ionisation_energies": [3.4e-15, 3.8e-15]}, "kT = 5 eV": {"value": 1.9e-14, "with_the_methods'_highest_and_lowest_ionisation_energies": [1.9e-14, 2e-14]}, "kT = 10 eV": {"value": 9.5e-14, "with_the_methods'_highest_and_lowest_ionisation_energies": [9.4e-14, 9.6e-14]}}, "on_G₀W₀'s_levels": {"G₀W₀_levels_[binding_eV,kinetic_eV,electrons,make-up]": [[7.9, 46.0, 2, "74% N 2p"], [10.8, 33.0, 2, "49% H 1s, 32% N 2p"], [12.0, 51.5, 2, "36% Zn 4s, 32% H 1s"], [12.5, 39.4, 2, "64% C 2p"], [12.7, 29.5, 2, "52% C 2p, 45% H 1s"], [13.4, 34.0, 2, "52% C 2p, 36% H 1s"], [14.3, 29.3, 2, "57% C 2p, 33% H 1s"], [15.0, 61.9, 2, "49% C 2p, 20% H 1s"], [15.4, 67.8, 2, "49% C 2p"], [15.8, 48.9, 2, "56% C 2p, 25% H 1s"], [17.0, 216.7, 2, "70% Zn 3d"], [17.0, 285.8, 8, "94% Zn 3d"], [19.5, 55.5, 2, "25% H 1s, 23% C 2p"], [21.3, 41.1, 2, "39% C 2s, 33% H 1s"], [24.0, 38.1, 2, "52% C 2s, 26% H 1s"], [27.1, 47.1, 2, "41% N 2s, 30% C 2s"], [90.4, 150.6, 6, "100% Zn 3p", "DFT's"], [137.7, 78.8, 2, "99% Zn 3s", "DFT's"], [279.8, 435.5, 6, "99% C 1s", "DFT's"], [391.2, 601.4, 2, "100% N 1s", "DFT's"]], "BEB_cross_section_Å²": {"8 eV": 0.0178, "10 eV": 0.389, "12 eV": 0.861, "15 eV": 2.3, "20 eV": 5.34, "30 eV": 9.82, "50 eV": 13.6, "70 eV": 14.6, "100 eV": 14.4, "200 eV": 12.0, "500 eV": 7.45, "1000 eV": 4.67}, "its_peak": {"eV": 79, "Å²": 14.7}, "BEB_rate_coefficient_for_Maxwellian_electrons_m³_per_s": {"kT = 2 eV": 5.4e-16, "kT = 3 eV": 3.5e-15, "kT = 5 eV": 2e-14, "kT = 10 eV": 1e-13}, "agreement": "Its first level, at 7.90 eV, is 3% above ωB97M-V's vertical ionisation energy. Its peak is 7% above that on Hartree–Fock's levels, and its rate at kT = 3 eV is within 1% of theirs."}, "in_ωB97M-V": {"dipole_moment_D": 0.48, "mean_polarisability_Å³": 11.2}, "atoms_in_ωB97X-D3(BJ)_Å": "Zn 0.000 0.000 0.000; H 1.516 -0.150 0.066; C -1.660 1.942 1.558; C -2.564 1.102 0.666; N -1.810 0.144 -0.112; C -2.640 -0.671 -0.971; H -1.105 1.305 2.269; H -2.235 2.671 2.149; H -0.929 2.511 0.955; H -3.317 0.584 1.298; H -3.144 1.776 -0.001; H -3.209 -0.061 -1.703; H -2.032 -1.388 -1.547; H -3.384 -1.261 -0.396", "run_times": ["ωB97X-D3(BJ) relaxations of a neutral species, with its vibrations, and its single points in four functionals and with spin–orbit coupling, and its ions at that structure, its Hartree–Fock orbitals and its dipole in small fields, in PySCF (14 atoms): 555 s on 4 vCPUs (AMD EPYC).", "ωB97X-D3(BJ) single points of a neutral and its cation, with the neutral's Hartree–Fock orbitals and G0W0 levels, in PySCF (14 atoms): 58 s on 4 vCPUs (AMD EPYC)."]}